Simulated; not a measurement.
{"subject": "A step of wet etching: the Si–O bond of Si(C₂H₅)(OH)₂–OSiH₃, attacked in water by OH⁻, with 3 further water molecules", "context": "The cluster is a free molecule that stands for one site of a low-k film or a silane's monolayer, with no lattice to hold it. The etchant is met in TMAH, KOH and ammonia baths. Clusters and etchants are crossed systematically, so this needn't be a workable etch, and one step's rate isn't a film's etch rate.", "cluster_smiles": "CC[Si:1](O)(O)[O:2][SiH3]", "etchant_smiles": "[OH-:3]", "numbered_atoms": "1 is the centre, 2 leaves it, and 3 or an atom like it attacks. Protons on N, O, S and halogens are free to move, so the names are of the starting forms.", "total_charge": -1, "method": {"search": "A learned potential (OrbMol-v2), with a correction for the solvent that we fitted to DFT, searched at random for the complexes, intermediates and saddles, with protons passing directly or by way of the other molecules. It kept only paths on which the named etchant breaks the named bond, though a water may bind the centre too, and which leave the cluster's other bonds whole. So an attack by another of the molecules, on another bond or on a capping group may be faster. Most of that search ran on a quicker network that we taught to copy the potential, which then refined the lowest. All structures are closed shells, so no path by way of radicals, or of the solid's own electrons and holes, was searched.", "structures_and_vibrations": "B3LYP-D4 in PySCF, in a C-PCM continuum of water with SMD's radii (but at least 2 Å for metals), then converged the lowest candidates, followed each saddle downhill to both its ends by relaxations in short steps, and gave the vibrations, by differences of its forces. Its basis is def2-SVP on H to F, and def2-TZVP on heavier atoms without the main groups' f functions, with diffuse functions on N, chalcogens and halogens. Every structure, vibration and energy here is from DFT or beyond. ", "energies": "Final energies are single points by PySCF, in the def2-TZVPD basis with density fitting, in SMD's continuum of water at 25 °C, with SMD18's radii for Br and I and at least 2 Å for each metal. Elements past Kr have def2's scalar-relativistic core potentials, and there is no other relativity, no spin–orbit coupling and no counterpoise correction. The second continuum is C-PCM, with 1.2 times the van der Waals radii (1.32 Å for H, and at least 2.4 Å for metals) and no surface tensions. The values in a vacuum are on the same structures. There most ions with two or more negative charges don't bind their last electrons, which only the basis holds in. CCSD(T) is a composite estimate of its basis limit in a vacuum, with ωB97M-V's solvation energy added: Hartree–Fock in quadruple zeta, MP2's correlation extrapolated from triple and quadruple zeta (both by PySCF), and Psi4's DLPNO-CCSD(T) less its local MP2 in triple zeta, with its normal cut-offs, but for a tight one on pairs and looser ones on triples. The bases are jun-cc-pV(n+d)Z for H, B to F and Al to Cl, cc-pwCVnZ for the d block, and aug-cc-pwCVnZ less its highest diffuse shell for the heavier p block, with core potentials from Cu on. The d block's outer cores and the heavier p block's d shells are correlated, and other cores are frozen. On 14 small reactions of ours, the local approximation was 0.014 eV (0.6% of their mean size) from canonical CCSD(T) on average, and at most 0.04 eV (3%), and bound every complex a little too weakly.", "charges_and_bond_orders": "Charges, Wiberg's bond orders (both in intrinsic atomic orbitals) and frontier levels are ωB97M-V's in SMD. Atoms are numbered by their lines in that point's own structure, and angles are in degrees.", "free_energies": "A free energy adds to each method's energy the zero-point and thermal terms of a rigid rotor and harmonic oscillator, with Grimme's free-rotor entropy for soft modes, at 1 mol/L. Each state is the lowest arrangement that was found for it, with no symmetry number or entropy of conformers, so values are for one bond. Changes of conformer and of hydrogen bonds, the moves of protons away from an intermediate's centre or within the reactants' and products' complexes, and a metal's uptake of water are all taken to be fast.", "barriers_and_rates": "The barrier is the largest rise in free energy along the path, from the separate reactants, their complex, or any intermediate that is reached before that rise's top. B3LYP-D4, with estimated thermal terms, judges which minima off the path are so reached. But where such a minimum seemed deep enough to raise the barrier, and its way in lay within about 30 kJ/mol of that top, ωB97M-V at 25 °C settles it for all methods. Every method's barrier is along the path that is lowest by ωB97M-V, which needn't be its own lowest. Rates are Eyring's, with no tunnelling or recrossing. The continuum is that of pure water at 25 °C at every temperature, which is a rough stand-in for a hot or concentrated bath, and its own entropy is counted in the energy. Bringing molecules together costs a gas's entropy here, so a barrier from the separate reactants probably grows too fast with temperature, by roughly 15 kJ/mol in 100 K, and these rates give no reliable activation energy."}, "known_errors": "These calculations missed their check against measurements, in every method. On 31 measured rates of molecules in water, ωB97M-V's barriers are 13 kJ/mol (17%) off on average, which is over a hundredfold in rate. It orders 49 of 53 clearly different pairs of molecules' rates rightly, but its differences are about as far off as the measured ones are large. Against 19 etch rates of Si, Ge and their compounds, each taken as one site's barrier, it's 27 kJ/mol (30%) off, and orders only 16 of 21 clear pairs rightly, so it doesn't predict selectivities. Its 22 activation energies are 30 kJ/mol (51%) too low on average. No molecule tested an oxidation, fluoride's attack on Si, or any bond of Si or Ge but Si–O, and nothing tested HfO₂, ZrO₂, a low-k film or any III–V compound but AlN. For Si–O bonds, ωB97M-V's barriers are 13 kJ/mol (19%) too high on average for four methylsiloxanes with H₃O⁺ and OH⁻, but 30 (30%) too low against six etch rates of silica. Water's own path also runs in such a bath, so a barrier above water's doesn't mean that this etchant slows the step. In our own tests, three new searches in place of the one, with an earlier and less thorough way of following them up, moved 102 barriers by 4 kJ/mol (6%) on average, 13 of them by over 10, and by at most 26. Converging and vibrating the structures again in a triple-zeta basis on every atom moved 21 smaller cases' barriers by 1.2 kJ/mol (1.4%) on average, and by at most 4. The forces leave out the grid's response. Adding it, on a finer grid, moved 34 structures' free energies by 0.3 kJ/mol on average (0.4% of a typical barrier), and by at most 3.", "separate_reactants": {"about": "The zero of every level is the cluster alone at 1 mol/L, and the etchant together with its waters at 1 mol/L, each in the continuum.", "cluster": {"centre": "Si3", "centre's_charge": 1.85, "centre's_neighbours": [{"atoms": "Si3–O6", "group": "O(Si), which leaves", "length_ang": 1.635, "bond_order": 0.72, "charge": -1.02, "hydrogen_bonds_accepted": 0}, {"atoms": "Si3–C2", "group": "CH₂(C)", "length_ang": 1.848, "bond_order": 0.78, "charge": -0.75, "angle_from_the_leaving_atom": 112}, {"atoms": "Si3–O4", "group": "OH", "length_ang": 1.654, "bond_order": 0.74, "charge": -0.92, "hydrogen_bonds_accepted": 0, "angle_from_the_leaving_atom": 104}, {"atoms": "Si3–O5", "group": "OH", "length_ang": 1.647, "bond_order": 0.76, "charge": -0.91, "hydrogen_bonds_accepted": 0, "angle_from_the_leaving_atom": 110}], "highest_filled_eV": -10.546, "lowest_empty_eV": 0.772}, "etchant_with_its_waters": {"molecules": "OH⁻ + 3 H₂O", "highest_filled_eV": -9.85}}, "mechanism": "associative: the centre takes a new group, and the bond breaks afterwards", "lowest_path_found": [{"point": "the reactants' complex", "molecules": "Si₂C₂H₉O₃⁻ + 4 H₂O", "free_energy_at_25_C_kJ_per_mol": {"ωB97M-V": -14.8, "PBE0-D3(BJ)": -15.8, "r²SCAN-D4": -18.8, "LC-ωPBE-D3(BJ)": -11.9, "ωB97M-V in C-PCM": -14.6}, "energy_without_thermal_terms_by_ωB97M-V_kJ_per_mol": -81.3, "centre": "Si3", "centre's_charge": 1.77, "centre's_neighbours": [{"atoms": "Si3–O6", "group": "O(Si), which leaves", "length_ang": 1.672, "bond_order": 0.66, "charge": -1.02, "hydrogen_bonds_accepted": 0}, {"atoms": "Si3–C2", "group": "CH₂(C)", "length_ang": 1.862, "bond_order": 0.76, "charge": -0.73, "angle_from_the_leaving_atom": 107}, {"atoms": "Si3–O4", "group": "O", "length_ang": 1.605, "bond_order": 0.9, "charge": -1.03, "hydrogen_bonds_accepted": 3, "angle_from_the_leaving_atom": 109}, {"atoms": "Si3–O5", "group": "OH", "length_ang": 1.66, "bond_order": 0.74, "charge": -0.94, "hydrogen_bonds_accepted": 0, "angle_from_the_leaving_atom": 106}]}, {"point": "saddle 1", "what": "Between the two ends of its descents, Si3–O10 forms.", "unstable_mode_per_cm": "170i", "that_mode_mostly_changes": ["Si3–O10"], "free_energy_at_25_C_kJ_per_mol": {"ωB97M-V": 51.6, "PBE0-D3(BJ)": 57.5, "r²SCAN-D4": 48.7, "LC-ωPBE-D3(BJ)": 60.8, "ωB97M-V in C-PCM": 45.7}, "energy_without_thermal_terms_by_ωB97M-V_kJ_per_mol": -28.6, "centre": "Si3", "centre's_charge": 1.77, "centre's_neighbours": [{"atoms": "Si3–O6", "group": "O(Si), which leaves", "length_ang": 1.699, "bond_order": 0.62, "charge": -1.03, "hydrogen_bonds_accepted": 0}, {"atoms": "Si3–C2", "group": "CH₂(C)", "length_ang": 1.87, "bond_order": 0.77, "charge": -0.72, "angle_from_the_leaving_atom": 101}, {"atoms": "Si3–O4", "group": "OH", "length_ang": 1.667, "bond_order": 0.73, "charge": -0.91, "hydrogen_bonds_accepted": 0, "angle_from_the_leaving_atom": 96}, {"atoms": "Si3–O5", "group": "OH", "length_ang": 1.67, "bond_order": 0.71, "charge": -0.89, "hydrogen_bonds_accepted": 1, "angle_from_the_leaving_atom": 96}, {"atoms": "Si3–O10", "group": "OH", "length_ang": 2.346, "bond_order": 0.22, "charge": -0.9, "hydrogen_bonds_accepted": 2, "angle_from_the_leaving_atom": 173}]}, {"point": "intermediate 1", "what": "an adduct", "molecules": "Si₂C₂H₁₁O₄⁻ + 3 H₂O", "free_energy_at_25_C_kJ_per_mol": {"ωB97M-V": 33.1, "PBE0-D3(BJ)": 41.3, "r²SCAN-D4": 34.1, "LC-ωPBE-D3(BJ)": 41.4, "ωB97M-V in C-PCM": 30.9}, "energy_without_thermal_terms_by_ωB97M-V_kJ_per_mol": -54.8, "centre": "Si3", "centre's_charge": 1.75, "centre's_neighbours": [{"atoms": "Si3–O6", "group": "O(Si), which leaves", "length_ang": 1.86, "bond_order": 0.47, "charge": -1.02, "hydrogen_bonds_accepted": 1}, {"atoms": "Si3–C2", "group": "CH₂(C)", "length_ang": 1.889, "bond_order": 0.74, "charge": -0.71, "angle_from_the_leaving_atom": 96}, {"atoms": "Si3–O4", "group": "OH", "length_ang": 1.694, "bond_order": 0.7, "charge": -0.92, "hydrogen_bonds_accepted": 0, "angle_from_the_leaving_atom": 88}, {"atoms": "Si3–O5", "group": "OH", "length_ang": 1.785, "bond_order": 0.54, "charge": -0.91, "hydrogen_bonds_accepted": 1, "angle_from_the_leaving_atom": 168}, {"atoms": "Si3–O10", "group": "OH", "length_ang": 1.716, "bond_order": 0.65, "charge": -0.89, "hydrogen_bonds_accepted": 1, "angle_from_the_leaving_atom": 86}]}, {"point": "saddle 2", "what": "Between the two ends of its descents, Si3–O6 breaks.", "unstable_mode_per_cm": "171i", "that_mode_mostly_changes": ["Si3–O6"], "free_energy_at_25_C_kJ_per_mol": {"ωB97M-V": 38.8, "PBE0-D3(BJ)": 46.3, "r²SCAN-D4": 39.8, "LC-ωPBE-D3(BJ)": 49.2, "ωB97M-V in C-PCM": 37.6}, "energy_without_thermal_terms_by_ωB97M-V_kJ_per_mol": -45.2, "centre": "Si3", "centre's_charge": 1.77, "centre's_neighbours": [{"atoms": "Si3–O6", "group": "O(Si), which leaves", "length_ang": 2.246, "bond_order": 0.24, "charge": -1.06, "hydrogen_bonds_accepted": 1}, {"atoms": "Si3–C2", "group": "CH₂(C)", "length_ang": 1.868, "bond_order": 0.78, "charge": -0.71, "angle_from_the_leaving_atom": 89}, {"atoms": "Si3–O4", "group": "OH", "length_ang": 1.68, "bond_order": 0.7, "charge": -0.89, "hydrogen_bonds_accepted": 1, "angle_from_the_leaving_atom": 80}, {"atoms": "Si3–O5", "group": "OH", "length_ang": 1.683, "bond_order": 0.69, "charge": -0.88, "hydrogen_bonds_accepted": 1, "angle_from_the_leaving_atom": 79}, {"atoms": "Si3–O8", "group": "OH", "length_ang": 1.702, "bond_order": 0.66, "charge": -0.94, "hydrogen_bonds_accepted": 0, "angle_from_the_leaving_atom": 172}]}, {"point": "the products' complex", "molecules": "SiC₂H₈O₃ + SiH₃O⁻ + 3 H₂O", "free_energy_at_25_C_kJ_per_mol": {"ωB97M-V": -8.0, "PBE0-D3(BJ)": -11.7, "r²SCAN-D4": -17.9, "LC-ωPBE-D3(BJ)": -0.7, "ωB97M-V in C-PCM": -15.2}, "energy_without_thermal_terms_by_ωB97M-V_kJ_per_mol": -86.3, "centre": "Si3", "centre's_charge": 1.8, "centre's_neighbours": [{"atoms": "Si3–O6", "group": "O(Si), which leaves", "length_ang": 3.56, "bond_order": 0, "charge": -1.04, "hydrogen_bonds_accepted": 3}, {"atoms": "Si3–C2", "group": "CH₂(C)", "length_ang": 1.852, "bond_order": 0.8, "charge": -0.73}, {"atoms": "Si3–O4", "group": "OH", "length_ang": 1.656, "bond_order": 0.74, "charge": -0.95, "hydrogen_bonds_accepted": 0}, {"atoms": "Si3–O5", "group": "OH", "length_ang": 1.645, "bond_order": 0.77, "charge": -0.96, "hydrogen_bonds_accepted": 0}, {"atoms": "Si3–O8", "group": "OH", "length_ang": 1.654, "bond_order": 0.75, "charge": -0.95, "hydrogen_bonds_accepted": 0}]}], "barrier": {"at_25_C_kJ_per_mol": {"ωB97M-V": 66.3, "PBE0-D3(BJ)": 73.4, "r²SCAN-D4": 67.6, "LC-ωPBE-D3(BJ)": 72.6, "ωB97M-V in C-PCM": 60.4}, "range_over_the_methods_kJ_per_mol": 13.0, "that_range_as_percent_of_ωB97M-V's_barrier": 20, "by_ωB97M-V_it_runs": "from the reactants' complex to saddle 1", "its_parts_by_ωB97M-V_kJ_per_mol": {"energy_in_a_vacuum": 31.0, "the_continuum": 21.8, "zero_point_energy": 4.0, "thermal_enthalpy": -6.5, "minus_T_times_entropy": 16.0}, "the_same_rise_by_the_structures'_B3LYP-D4_kJ_per_mol": 80.5}, "rates": [{"celsius": 25, "barrier_by_ωB97M-V_kJ_per_mol": 66.3, "log10_of_the_rate_per_second_with_1_mol_per_L_of_etchant": {"ωB97M-V": 1.2, "PBE0-D3(BJ)": -0.1, "r²SCAN-D4": 1.0, "LC-ωPBE-D3(BJ)": 0.1, "ωB97M-V in C-PCM": 2.2}, "log10_of_the_dilute_rate_constant_from_the_separate_reactants_by_ωB97M-V_L_per_mol_s": 3.8}, {"celsius": 80, "barrier_by_ωB97M-V_kJ_per_mol": 68.5, "log10_of_the_rate_per_second_with_1_mol_per_L_of_etchant": {"ωB97M-V": 2.7, "PBE0-D3(BJ)": 1.7, "r²SCAN-D4": 2.6, "LC-ωPBE-D3(BJ)": 1.8, "ωB97M-V in C-PCM": 3.6}}], "net_reaction": {"about": "That bond's reaction with the neutral reagent, between separate molecules in the continuum with no explicit water, each at 1 mol/L but for water, which is pure. Against eight measured equilibria, ωB97M-V's net reactions are 28 kJ/mol (109%) too favourable for the four in which HF replaces a borate's OH, and 6 (47%) off on average for the rest.", "smiles": "CC[Si](O)(O)O[SiH3] + O >> CC[Si](O)(O)O + O[SiH3]", "free_energy_at_25_C_kJ_per_mol": {"ωB97M-V": 6.6, "PBE0-D3(BJ)": 7.0, "r²SCAN-D4": 5.7, "LC-ωPBE-D3(BJ)": 8.8, "CCSD(T)": 8.4, "ωB97M-V in C-PCM": 7.5}, "energy_without_thermal_terms_by_ωB97M-V_kJ_per_mol": 20.6}, "starts_in_the_search": 9733, "series": ["Si(OH)₂R–OSiH₃, in which what changes is the group R on the centre", "Si(C₂H₅)(OH)₂–OSiH₃ with each etchant"], "structures_ang": {"the separate cluster": ["C 0.124 -1.518 -1.472", "C 1.119 -0.383 -1.182", "Si 0.474 0.916 -0.036", "O -0.852 1.711 -0.622", "O 1.714 1.959 0.257", "O -0.049 0.277 1.375", "Si -1.311 -0.297 2.260", "H -0.164 -2.048 -0.550", "H -0.801 -1.138 -1.935", "H 0.556 -2.263 -2.159", "H 2.049 -0.786 -0.744", "H 1.422 0.115 -2.121", "H -0.787 2.138 -1.489", "H 1.558 2.733 0.820", "H -1.802 0.764 3.173", "H -0.834 -1.451 3.057", "H -2.413 -0.728 1.367"], "the reactants' complex": ["C -2.557 -1.229 0.706", "C -1.172 -1.802 1.048", "Si 0.245 -0.857 0.294", "O 0.251 0.709 0.645", "O 1.633 -1.635 0.768", "O 0.146 -1.050 -1.364", "Si 0.007 -0.231 -2.773", "O -1.625 2.219 -0.484", "O 2.355 2.045 -0.134", "O -0.637 1.414 3.040", "O 3.872 -0.217 -0.030", "H -2.724 -1.198 -0.383", "H -2.670 -0.199 1.082", "H -3.370 -1.830 1.146", "H -1.102 -2.854 0.718", "H -1.029 -1.821 2.144", "H -0.300 1.135 2.137", "H 2.477 -1.197 0.499", "H 0.591 -1.060 -3.857", "H -1.419 0.029 -3.094", "H 0.730 1.065 -2.724", "H -2.441 1.704 -0.407", "H 2.176 2.318 -1.047", "H 1.515 1.559 0.160", "H -1.572 1.162 3.037", "H -0.926 1.638 -0.063", "H 4.141 -0.470 -0.926", "H 3.404 0.652 -0.137"], "saddle 1": ["C -2.317 -1.216 1.070", "C -2.155 0.235 0.589", "Si -0.654 0.481 -0.499", "O -0.160 2.037 -0.837", "O 0.488 -0.738 -0.544", "O -1.306 0.173 -2.037", "Si -1.172 -1.002 -3.161", "O 2.853 1.985 0.987", "O 1.433 -1.301 2.045", "O 0.489 1.002 1.482", "O 3.028 0.344 -1.272", "H -3.241 -1.349 1.656", "H -1.473 -1.525 1.708", "H -2.359 -1.921 0.224", "H -2.130 0.919 1.451", "H -3.034 0.524 -0.013", "H 0.290 2.399 -0.057", "H 0.871 -1.026 0.312", "H -1.486 -2.345 -2.604", "H -2.140 -0.713 -4.250", "H 0.191 -1.055 -3.754", "H 1.934 1.638 1.249", "H 1.074 -0.345 1.976", "H 2.396 -1.209 2.096", "H -0.083 1.432 2.132", "H 3.441 1.725 1.711", "H 2.158 -0.092 -1.169", "H 3.064 0.943 -0.490"], "intermediate 1": ["C -2.901 0.098 0.898", "C -2.065 0.755 -0.213", "Si -0.341 0.002 -0.387", "O 0.652 0.546 -1.647", "O -0.812 -1.326 -1.482", "O 0.505 1.235 0.721", "Si 0.153 2.621 1.484", "O 2.494 -2.288 -0.057", "O 1.285 -2.602 -2.580", "O 0.090 -1.177 0.783", "O 3.187 0.406 0.717", "H -3.914 0.529 0.962", "H -3.015 -0.986 0.728", "H -2.428 0.221 1.886", "H -2.008 1.843 -0.035", "H -2.586 0.641 -1.179", "H 1.181 1.307 -1.372", "H -1.366 -1.987 -1.046", "H -0.237 3.712 0.544", "H 1.354 3.086 2.231", "H -0.959 2.471 2.465", "H 1.629 -2.010 0.324", "H 0.493 -2.116 -2.209", "H 1.617 -2.031 -3.289", "H 2.264 -2.427 -1.003", "H 0.381 -0.750 1.603", "H 3.088 -0.516 0.400", "H 2.262 0.741 0.753"], "saddle 2": ["C -0.660 0.264 3.007", "C -1.427 -0.340 1.820", "Si -0.328 -0.779 0.374", "O -1.030 -1.003 -1.136", "O 1.290 -0.321 0.416", "O -0.456 1.355 -0.313", "Si -1.400 2.613 0.028", "O -0.064 -2.422 0.732", "O 3.034 -1.709 -1.177", "O 1.005 -1.418 -3.086", "O 0.982 1.465 -2.611", "H 0.114 -0.426 3.379", "H -1.333 0.491 3.851", "H -0.155 1.202 2.726", "H -1.929 -1.269 2.140", "H -2.230 0.340 1.498", "H -1.256 -0.131 -1.502", "H 1.350 0.622 0.187", "H -1.231 3.133 1.421", "H -2.860 2.314 -0.118", "H -1.122 3.767 -0.883", "H 0.592 -2.871 0.181", "H 3.145 -2.596 -0.804", "H 2.461 -1.229 -0.529", "H 1.771 -1.612 -2.500", "H 0.242 -1.417 -2.471", "H 0.452 1.456 -1.769", "H 1.044 0.521 -2.860"], "the products' complex": ["C 0.936 1.794 3.629", "C 0.141 2.308 2.417", "Si -0.125 1.066 1.069", "O -1.030 1.782 -0.119", "O 1.316 0.571 0.448", "O 0.995 -1.181 -1.454", "Si 2.156 -1.980 -2.238", "O -0.941 -0.226 1.702", "O -3.014 -1.305 -1.777", "O -0.986 -2.296 -0.059", "O -0.895 0.301 -2.425", "H 1.061 2.579 4.392", "H 0.430 0.942 4.112", "H 1.943 1.454 3.337", "H -0.852 2.670 2.738", "H 0.646 3.183 1.971", "H -1.024 1.340 -1.003", "H 1.268 -0.118 -0.292", "H 2.158 -1.694 -3.707", "H 3.524 -1.632 -1.742", "H 2.027 -3.464 -2.101", "H -1.002 -1.030 1.120", "H -2.330 -0.670 -2.102", "H -3.637 -0.762 -1.273", "H -0.213 -1.964 -0.600", "H -1.767 -2.067 -0.608", "H -0.112 -0.285 -2.153", "H -0.672 0.686 -3.285"]}, "run_times": ["search by a learned potential (OrbMol-v2) plus a model of solvation (28 atoms): 680 s on 32 vCPUs (Intel Xeon).", "convergence of saddles, with the descents to their ends, by B3LYP-D4 in C-PCM water, in PySCF, 2 runs (28 atoms): 577 to 604 s each on 8 vCPUs (AMD EPYC).", "relaxation of the lowest candidates by B3LYP-D4 in C-PCM water, in PySCF, 3 runs (28 atoms): 369 to 520 s each on 8 vCPUs (AMD EPYC).", "vibrations by B3LYP-D4 in C-PCM water, in PySCF, 6 runs (17 to 28 atoms): 206 to 1,243 s each on 16 vCPUs (AMD EPYC, Intel Xeon).", "search by a learned potential (OrbMol-v2) plus a model of solvation, 3 runs (11 to 17 atoms): 41 to 298 s each on 16 vCPUs (AMD EPYC, Intel Xeon).", "relaxation of the lowest candidates by B3LYP-D4 in C-PCM water, in PySCF, 5 runs (3 to 17 atoms): 17 to 283 s each on 4 vCPUs (AMD EPYC, Intel Xeon).", "vibrations by B3LYP-D4 in C-PCM water, in PySCF, 4 runs (3 to 14 atoms): 7 to 246 s each on 4 vCPUs (AMD EPYC).", "search by a learned potential (OrbMol-v2) plus a model of solvation, 2 runs (3 to 6 atoms): 10 to 18 s each on 4 vCPUs (AMD EPYC).", "def2-TZVPD single points in PySCF, in four functionals in SMD water, and in ωB97M-V also in C-PCM and a vacuum, 10 runs (3 to 28 atoms): 18 to 1,243 s each on 4 vCPUs (AMD EPYC, Intel Xeon)."]}